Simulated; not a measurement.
{"formula": "Fe2Pt2Cu3", "space_group": "C2/m", "property": "orbital make-up of the electronic states", "method": {"name": "r²SCAN, with Löwdin's projections of the states", "program": "our DFT code", "known_error": "In our tests on 61 crystals, our DFT code and VASP agreed within 0.05 eV on a centre and 1 point on a share nine times in ten, but another choice of orbitals often changes a share by 10 to 60% of itself, and typically moves a centre by 0.1 eV, or by 0.3 for an early metal's d and 0.7 for a metal's p."}, "notes": ["Our DFT code projects the states on free atoms' orbitals, made orthogonal by Löwdin's method, and our own script averages over energy, so counts and shares are approximate.", "A shell's centre is the mean energy of the middle 80% of its filled states, over all its element's atoms, and its marks are the means around their 10% and 90% points. Its count includes its share of the bonds, so a formally empty shell has one too.", "Energies are from the Fermi level, and states are counted down to −12 eV. A shell may have gaps between its marks, so its centre is a mean and needn't be a level. Weight in a distant band can pull a mark far out, and the centre too.", "Densities of states are of both spins, and are converged to about 5%, except beside narrow peaks and in dips. Those at the Fermi level are averaged over about 0.1 eV, so beside a steep edge they take in its tail.", "The rest of the states lies in shells that aren't named, such as most elements' outer s, or in no orbital, as between the atoms. Most metals' empty p shells aren't projected on, so their neighbours' counts and shares take in part of that weight.", "These states are calculated without spin–orbit coupling, which would split Pt 5d.", "The remaining notes are on the crystal's structure and ground state.", "r²SCAN puts the magnetic metals Cr, Fe and Co too low in energy beside many of their compounds, so one that has been made can seem unstable, most of all where that element is among its competing phases.", "r²SCAN can give a metal moments that are too large, or that the real one lacks, and can choose the wrong order."], "values": {"filled_shells": {"Fe 3d": {"electrons_per_atom": 6.6, "centre_eV": -3.36, "lower_mark_eV": -5.6, "upper_mark_eV": -0.9}, "Pt 5d": {"electrons_per_atom": 9.1, "centre_eV": -3.81, "lower_mark_eV": -5.8, "upper_mark_eV": -1.4}, "Cu 3d": {"electrons_per_atom": 9.8, "centre_eV": -2.91, "lower_mark_eV": -4.7, "upper_mark_eV": -1.6}}, "states_at_the_fermi_level_per_eV_per_atom": 0.47, "mean_states_per_eV_per_atom_in_ranges_from_the_fermi_level": {"−1.5 to 0 eV": 0.73, "−0.3 to 0 eV": 0.55, "0 to 0.3 eV": 0.51, "0 to 1.5 eV": 0.62}, "shares_at_the_fermi_level_percent": {"Fe 3d": 40, "Pt 5d": 20, "Cu 3d": 11, "the rest": 29}, "states_at_the_fermi_level_per_eV_per_atom_of_its_element": {"Fe 3d": 0.65, "Pt 5d": 0.33, "Cu 3d": 0.12}}, "structure": {"cell": {"a": 8.243, "b": 3.686, "c": 6.023, "beta": 97.47}, "sites": [["Fe", "4i", 0.1427, 0, 0.4218], ["Pt", "4i", 0.4253, 0, 0.2816], ["Cu", "2a", 0, 0, 0], ["Cu", "4i", 0.2884, 0, 0.8654]], "relaxed_in": "r²SCAN", "starting_structure": "a calculated one from the Alexandria database"}, "ground_state": {"method": "r²SCAN", "program": "our DFT code", "energy_above_hull_meV_per_atom": 54, "magnetic_order": "ferromagnetic"}, "notes_on_the_results": {"notes": ["Within 1.5 eV of the Fermi level the density of states, per eV and atom and averaged over about 0.1 eV, is highest (1.63) at the lower end of that range. Within 1.5 eV of the Fermi level it is lowest (0.45) at +0.05 eV."]}, "run_times": {"this_property": ["Our DFT code, r²SCAN single point with density of states (7 atoms, 726 k-points, 4,400-point k-mesh for the density of states, spin-polarised): 91 s on 16 vCPUs (AMD EPYC)."]}}